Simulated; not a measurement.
{"formula": "TlTiO(PO4)", "space_group": "Pna2_1", "property": "orbital make-up of the electronic states", "method": {"name": "r²SCAN, with Löwdin's projections of the states", "program": "our DFT code", "known_error": "In our tests on 61 crystals, our DFT code and VASP agreed within 0.05 eV on a centre and 1 point on a share nine times in ten, but another choice of orbitals often changes a share by 10 to 60% of itself, and typically moves a centre by 0.1 eV, or by 0.3 for an early metal's d and 0.7 for a metal's p."}, "notes": ["Our DFT code projects the states on free atoms' orbitals, made orthogonal by Löwdin's method, and our own script averages over energy, so counts and shares are approximate.", "A shell's centre is the mean energy of the middle 80% of its filled states, over all its element's atoms, and its marks are the means around their 10% and 90% points. Its count includes its share of the bonds, so a formally empty shell has one too.", "What a shell has below the lowest energy that is counted, as in the 2s bands of N, O and F, is left out, so its count can be short.", "Energies are from the valence-band top, and states are counted down to −12 eV, or −17 for Tl 6s. A shell may have gaps between its marks, so its centre is a mean and needn't be a level. Weight in a distant band can pull a mark far out, and the centre too.", "The shares of the highest filled and the lowest empty state are means over any states that are degenerate with them. Those within 0.3 eV can differ, since a flatter band nearby can outweigh that state.", "The rest of the states lies in shells that aren't named, such as most elements' outer s, or in no orbital, as between the atoms. Most metals' empty p shells aren't projected on, so their neighbours' counts and shares take in part of that weight.", "These states are calculated without spin–orbit coupling, which would split Tl 6p.", "The remaining notes are on the crystal's structure and ground state.", "In a wide-gap oxide of Ti, V, Nb, Ta, Mo or W, the gap in r²SCAN is typically 0 to 15% below the measured edge of absorption, by our tests."], "structure": {"cell": {"a": 12.955, "b": 6.502, "c": 10.562}, "sites": [["Tl", "4a", 0.1026, 0.1925, 0], ["Tl", "4a", 0.1171, 0.788, 0.2446], ["Ti", "4a", 0.1298, 0.4997, 0.5689], ["Ti", "4a", 0.2448, 0.7643, 0.8199], ["P", "4a", 0.0016, 0.3369, 0.3135], ["P", "4a", 0.1815, 0.005, 0.5618], ["O", "4a", 0.0123, 0.5404, 0.6891], ["O", "4a", 0.0139, 0.4852, 0.425], ["O", "4a", 0.0937, 0.8026, 0.8343], ["O", "4a", 0.0999, 0.2056, 0.2969], ["O", "4a", 0.1146, 0.195, 0.5884], ["O", "4a", 0.1158, 0.8146, 0.5317], ["O", "4a", 0.2228, 0.4635, 0.4332], ["O", "4a", 0.2222, 0.5505, 0.6878], ["O", "4a", 0.2488, 0.4626, 0.1775], ["O", "4a", 0.2457, 0.5456, 0.9482]], "relaxed_in": "r²SCAN", "starting_structure": "a measured one from the Crystallography Open Database"}, "values": {"filled_shells": {"Tl 6s": {"electrons_per_atom": 1.9, "centre_eV": -2.23, "lower_mark_eV": -5.0, "upper_mark_eV": -0.2}, "Tl 6p": {"electrons_per_atom": 0.5, "centre_eV": -3.19, "lower_mark_eV": -6.1, "upper_mark_eV": -1.1}, "Ti 3d": {"electrons_per_atom": 1.9, "centre_eV": -3.46, "lower_mark_eV": -6.3, "upper_mark_eV": -1.2}, "P 3p": {"electrons_per_atom": 1.0, "centre_eV": -5.49, "lower_mark_eV": -6.2, "upper_mark_eV": -2.9}, "O 2p": {"electrons_per_atom": 4.9, "centre_eV": -2.95, "lower_mark_eV": -6.2, "upper_mark_eV": -0.8}}, "shares_within_0.3_eV_of_the_valence_band_top_percent": {"O 2p": 58, "Tl 6s": 35, "Ti 3d": 3, "Tl 6p": 1, "the rest": 2}, "shares_within_0.3_eV_of_the_conduction_band_bottom_percent": {"Ti 3d": 87, "O 2p": 9, "Tl 6p": 1, "P 3p": 1, "the rest": 2}, "shares_of_the_highest_filled_state_percent": {"O 2p": 59, "Tl 6s": 37, "Ti 3d": 2, "Tl 6p": 1, "the rest": 2}, "shares_of_the_lowest_empty_state_percent": {"Ti 3d": 89, "O 2p": 6, "Tl 6p": 3, "the rest": 2}}, "ground_state": {"method": "r²SCAN", "program": "our DFT code", "energy_above_hull_meV_per_atom": 0, "magnetic_order": "none"}, "run_times": {"this_property": ["Our DFT code, r²SCAN single point with density of states (64 atoms, 36 k-points, 270-point k-mesh for the density of states): 7.3 min on 16 vCPUs (AMD EPYC)."]}}